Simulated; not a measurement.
{"formula": "CuNbF6", "space_group": "R-3", "property": "dielectric response", "method": {"name": "r²SCAN perturbation theory, at 0 K", "program": "dft", "known_error": "In our tests against measurements, in r²SCAN, electronic permittivities over 5, in transition metals' compounds, were typically 16% too high (12 crystals), and static ones under 20 in those compounds were 13% off (10, mostly measured at room temperature)."}, "notes": ["In our tests on crystals that have gaps under 1.5 eV and no Pb or Bi, the electronic permittivity was up to 40% off.", "Our six compounds of Cu had electronic permittivities 15 to 38% too high.", "The indices and the reflectance, at normal incidence, hold well below the gap and above the vibrations, and the polarisability is by Clausius and Mossotti's relation. A single permittivity is a mean over directions, and the single index and the reflectance follow from the mean electronic permittivity. The principal indices are listed lowest first, and the birefringence is their spread.", "Tensors have x along a and y in the plane of a and b, and a Born tensor is that of the atom at its site's listed position, with a row for each direction of the field.", "The listed frequencies are harmonic, at Γ and transverse, with each degenerate set given once. Stability away from Γ wasn't calculated.", "The remaining notes are on the crystal's structure and ground state.", "r²SCAN puts Cu's and Ag's filled d levels too high, so such a compound's gap is typically 1 to 2 eV too narrow, and can close."], "caution": "Some of these results are doubtful; see the notes after them.", "values": {"static_permittivity": 10.9, "electronic_permittivity": 6.19, "ionic_permittivity": 4.69, "refractive_index": 2.49, "principal_refractive_indices": [2.427, 2.427, 2.605], "birefringence": 0.178, "reflectance_below_the_gap": 0.182, "electronic_polarisability_Å3_per_formula_unit": 16.6, "static_permittivity_tensor": [[10.3, 0, 0], [0, 10.3, 0], [0, 0, 12.0]], "electronic_permittivity_tensor": [[5.89, 0, 0], [0, 5.89, 0], [0, 0, 6.79]], "born_charges_e": [{"site": "Cu", "mean": 0.71, "tensor": [[0.72, -0.2, 0], [0.2, 0.72, 0], [0, 0, 0.7]]}, {"site": "Nb", "mean": 6.54, "tensor": [[6.42, -0.15, 0], [0.15, 6.42, 0], [0, 0, 6.76]]}, {"site": "F", "mean": -1.21, "tensor": [[-1.21, -0.44, 0.55], [-0.55, -1.17, 0.65], [0.62, 0.5, -1.24]]}], "infrared_active_frequencies_cm-1": [94, 102, 139, 186, 239, 249, 555, 570], "permittivity_that_each_adds": [0.71, 0.51, 0.68, 0.75, 0.01, 0.73, 0.85, 0.45], "other_optical_frequencies_cm-1": [92, 171, 258, 264, 510, 608], "highest_polar_longitudinal_frequency_cm-1": 626}, "structure": {"cell": {"a": 5.155, "c": 14.287}, "sites": [["Cu", "3a", 0, 0, 0], ["Nb", "3b", 0, 0, 0.5], ["F", "18f", 0.0191, 0.3756, 0.245]], "relaxed_in": "r²SCAN", "starting_structure": "a calculated one, made by putting other elements into a structure from the Materials Project or the Crystallography Open Database and relaxing it with the learned potential PET-OMat"}, "ground_state": {"method": "r²SCAN", "program": "dft", "energy_above_hull_meV_per_atom": 24, "magnetic_order": "none"}, "notes_on_the_results": {"notes": ["The k-mesh may be coarse for the vibrations. It wasn't refined further, since a small error in their forces would change the static permittivity by under 4%.", "The least direct gap is only 0.94 eV in r²SCAN, whose gaps are usually too narrow, so the electronic permittivity and the figures that grow with it may be too large. In our tests r²SCAN's ε∞ was 7% above measurement in GaAs, but 29% in Cu₂O, whose band edge has d states.", "Of the 4.69 that the ions add to the mean permittivity, 0.85 comes from the vibration at 555 cm⁻¹ (kinetic energy 76% F and 24% Nb), 0.75 from that at 186 cm⁻¹ (82% F and 18% Nb) and 0.73 from that at 249 cm⁻¹ (66% F, 24% Nb and 11% Cu). The lowest vibration that adds 0.1 or more is at 94 cm⁻¹ (72% F and 27% Cu), and adds 0.71. The polar vibrations' mean frequency, weighted by what each adds and taken over inverse squares, is 153 cm⁻¹.", "The lowest optical vibration's kinetic energy is 100% F, and the highest one's 100% F.", "The structure's symmetry forbids piezoelectricity."]}, "run_times": {"this_property": ["r²SCAN DFPT Γ-point phonons, permittivity and Born charges with their ground state (8 atoms, 6×6×6 k-mesh, further k-points of its own for the field's response): 28 s on 16 vCPUs (Intel Xeon)."]}}